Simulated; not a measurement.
{"formula": "Ra2Cu2CmNbO8", "space_group": "P4/mmm", "property": "altermagnetism and spin splitting", "method": {"name": "r²SCAN+U (U = 3 eV on Cu)", "program": "dft", "known_error": "Its classing of a given order agreed with a second analysis for all 137 antiferromagnets in our tests, so it is as sure as the calculated order and structure."}, "notes": ["The values leave out spin–orbit coupling.", "The remaining notes are on the crystal's structure and ground state.", "Nearly all the compounds of Cm and Ra from which the hull is built are copies of like elements' compounds, so a missing competing phase is likelier than usual.", "The ground state's band edges weren't searched for again with spin–orbit coupling, so its gap with that may be too wide. The ground state's two gaps alone don't show whether spin–orbit coupling has inverted the bands.", "In our tests on ten oxides and oxychlorides of divalent Cu, the gap in r²SCAN with a U missed measured ones by 0.4 eV on average, and was from 1.0 too narrow to 0.4 too wide.", "With spin–orbit coupling a gap in r²SCAN+U is usually too narrow, unless the bands are inverted, so it needn't be nearer the real one than the gap without.", "r²SCAN+U can choose the wrong magnetic order, or give one to a crystal that really has none."], "structure": {"cell": {"a": 3.985, "c": 12.255}, "sites": [["Ra", "2g", 0, 0, 0.3048], ["Cu", "2h", 0.5, 0.5, 0.136], ["Cm", "1a", 0, 0, 0], ["Nb", "1d", 0.5, 0.5, 0.5], ["O", "2e", 0, 0.5, 0.5], ["O", "2h", 0.5, 0.5, 0.3397], ["O", "4i", 0, 0.5, 0.1214]], "relaxed_in": "r²SCAN+U (U = 3 eV on Cu)", "starting_structure": "a guess, made by putting other elements into another crystal's structure, with its cell estimated from like compounds, by learned potentials and a fit to DFT's volumes"}, "values": {"is_altermagnet": false, "largest_spin_moment_within_a_sphere_μB": 6.51}, "ground_state": {"method": "r²SCAN+U", "program": "dft", "energy_above_hull_meV_per_atom": 18, "magnetic_order": "antiferromagnetic"}, "notes_on_the_results": {"notes": ["In the calculated order, spins are opposed in half of the Cm–Cu pairs at 3.27 Å and in all of the Cu–Cu pairs at 3.33 Å. The real crystal's pattern can be another.", "It isn't an altermagnet, since a translation takes one spin's atoms to the other's, which makes the two spins' bands the same at every k-point. None of the orders that were searched is one."]}}